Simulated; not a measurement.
{"formula": "YMo2Si2C", "space_group": "P4/mmm", "property": "optical response and colour of a metal", "method": {"name": "r²SCAN", "program": "dft", "known_error": "In our tests on 21 metals, its reflectance near 633 nm missed the measured one by 4 percentage points in the median, but by 19 to 28 in copper, TiN and AuAl₂, and in an earlier test by 38 in VN."}, "notes": ["The spectrum is that of independent particles, without local fields or spin–orbit coupling. The free electrons' damping isn't calculated, but taken as 0.1 eV. The transitions between bands are smeared by 0.1 eV, and their lifetimes, which would smooth peaks and dips, are left out.", "A reflectance is a flat surface's at normal incidence, and the colour is that of its mirror reflection in daylight. They and ε are means over polarisations. The film is free-standing and has that mean ε, and the sunlight is AM1.5G. The sphere is far smaller than the wavelength, and a value for a range is a mean over photon energy. The dip is the lowest clear local minimum from 390 to 750 nm, and its place is only rough.", "The lowest plasmon is taken as the first energy at which ε₁ rises through zero with an ε₂ under 2, or under 5 if that zero is sharp. The strongest peak of energy loss can lie far higher. Over 8 eV ε₁ often grazes zero, so the plasmon can be many eV wide, and another zero could have counted. Its energy hasn't been tested against measurement."], "structure": {"cell": {"a": 4.201, "c": 5.291}, "sites": [["Y", "1a", 0, 0, 0], ["Mo", "2e", 0, 0.5, 0.5], ["Si", "2h", 0.5, 0.5, 0.2208], ["C", "1b", 0, 0, 0.5]], "relaxed_in": "r²SCAN", "starting_structure": "a calculated one from the Alexandria database"}, "values": {"unscreened_plasma_energy_of_free_electrons_eV": 3.99, "least_unscreened_plasma_energy_over_polarisations_eV": 3.88, "polarisation_of_plasmon_and_onset": "none, as they are those of the mean ε", "lowest_plasmon_eV": 18.08, "interband_onset_eV": null, "reflectance_percent": {"450 nm": 43, "550 nm": 55, "633 nm": 56, "650 nm": 56}, "permittivity_at_633_nm": {"ε1": 1.0, "ε2": 24}, "dip_in_reflectance": {"wavelength_nm": 440, "reflectance_percent": 42}, "interband_ε2": {"0.5 eV": 49, "0.75 eV": 35, "1 eV": 29, "1.25 eV": 24, "1.5 eV": 25, "2 eV": 23, "3 eV": 16, "5 eV": 10}, "colour_CIELAB": {"L*": 78, "a*": -2, "b*": 10, "C*": 10}, "sunlight_absorbed_by_an_opaque_piece_percent": 44, "daylight_through_a_10_nm_film_percent": 23, "width_of_hyperbolic_range_eV": 0.0, "absorption_of_a_small_sphere_in_water_um2_per_um3": {"400 to 700 nm": 14, "700 to 1350 nm": 5.1}, "mean_interband_ε2_from_800_to_2500_nm": 30}, "ground_state": {"method": "r²SCAN", "program": "dft", "energy_above_hull_meV_per_atom": 72, "magnetic_order": "none"}, "notes_on_the_results": {"notes": ["The free electrons' plasma energy is 3.99 eV (4.0 across c and 3.9 along c). The mean ε₁ first rises through zero at 1.11 eV, but with an ε₂ of 26 that is too damped to count as a plasmon. The lowest zero that is sharp, or has little loss, is the plasmon at 18.08 eV.", "Up to 8 eV, the mean ε₂ of the transitions between bands has a local peak of 18 at 3.2 eV. It is already over 1 at 0.3 eV, the lowest energy that is looked at, so no onset is given. A clear window, in which it stays under 1 just above the plasmon, is looked for only where the plasmon lies under 5 eV.", "At 633 nm, by axis, ε is 1.9 + 24i across c and −0.75 + 23i along c.", "Between 0.5 and 5 eV, a small sphere of it in water absorbs with its most prominent peak at 2.60 eV, where its cross-section for each volume is 19 μm² per μm³ and ε is 1.4 + 9.5i for the polarisation that absorbs most. By 5 eV that cross-section has risen further, to 44. The sphere's plasmon needs ε₁ near −3.5 and a small ε₂.", "From 3.71 eV to 4.25 eV, ε₁ is negative for one polarisation and positive for another, and that is the widest of several such stretches. But to count as hyperbolic it has to be larger in size than ε₂ in both, and no such range is 0.05 eV wide. Within that stretch it comes nearest at 3.96 eV, where ε is 0.76 + 11i across c and −0.70 + 10i along c."]}, "run_times": {"this_property": ["r²SCAN single point with independent-particle optics (6 atoms, 600 k-points, 150-point k-mesh for the optics, 72 bands, k·p interpolation between the k-points): 35 s on 4 vCPUs (AMD EPYC)."]}}